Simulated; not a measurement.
{"formula": "CaAu8In3", "space_group": "R3m", "property": "Bader charges", "method": {"name": "r²SCAN, with Bader's analysis of the density", "program": "our DFT code", "known_error": "In our tests on over 100 crystals, our DFT code's and VASP's mean charges of an element differed by 0.01 e in the median, and by about 0.3 e at most, in perchlorates, where our DFT code's match a calculation with all the electrons."}, "notes": ["Sites are numbered by element in the order of the structure's list, and are given only where an element's atoms differ by 0.05 e or more.", "A Bader charge is not an oxidation state: in a salt it's usually smaller, and in an alloy it also counts how the atoms share the space.", "Our own script averages the atoms' charges, and gives any maximum of the density on a bond between two like atoms of a non-metal or metalloid to those atoms.", "Electrons between the atoms, as in an electride, count as an atom's unless the density has a maximum there.", "The values leave out spin–orbit coupling."], "structure": {"cell": {"a": 5.539, "c": 27.752}, "sites": [["Ca", "3a", 0, 0, 0], ["Au", "3a", 0, 0, 0.1879], ["Au", "3a", 0, 0, 0.6875], ["Au", "9b", 0.1657, 0.8343, 0.2724], ["Au", "9b", 0.1672, 0.8328, 0.7702], ["In", "3a", 0, 0, 0.3864], ["In", "3a", 0, 0, 0.5066], ["In", "3a", 0, 0, 0.8714]], "relaxed_in": "r²SCAN", "starting_structure": "a calculated one from the Alexandria database"}, "values": {"mean_charges_e": {"Ca": 1.48, "Au": -0.38, "In": 0.53}, "charges_of_unlike_sites_e": {"Au1": -0.35, "Au2": -0.42, "Au3": -0.39, "Au4": -0.37}, "mean_basin_volumes_Å3": {"Ca": 13.6, "Au": 21.0, "In": 21.3}}, "ground_state": {"method": "r²SCAN", "program": "our DFT code", "energy_above_hull_meV_per_atom": 115, "magnetic_order": "none"}, "run_times": {"this_property": ["Our DFT code, r²SCAN single point with Bader charges (12 atoms, 392 k-points): 32 s on 4 vCPUs (AMD EPYC)."]}}